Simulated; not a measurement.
{"fragment": "AlH(iPr-amd)", "formula": "AlC8H18N2", "abbreviations": {"iPr-amd": "N,N'-diisopropylacetamidinate, C8H17N2"}, "face": "NiAl(100)", "about": "Part of a network of reactions for the thermal atomic layer deposition of NiAl on itself. The slab was cut from the crystal at rev-vdW-DF2's lattice (a = 2.881 Å), and is 8.6 Å thick, with its lowest 57% of atoms held and Al outermost. In rev-vdW-DF2 its surface energy is 26% above that of the lowest face that was tried, (110), at chemical potentials midway between those of the film's equilibria with its two neighbouring solids. In rev-vdW-DF2's tests of this slab with Cl, CO and an adatom, a finer k-mesh than the energies' moved an energy of adsorption by up to 0.02 eV (1.4%), a wider cell (where the site was the same) by 0.007 eV (0.4%), and more held layers by 0.03 eV (1.9%), where the percentages are of those energies' mean size.", "method": "Plane-wave PAW DFT. rev-vdW-DF2 made the structures and vibrations, from starts that learned potentials proposed, and r²SCAN+rVV10, optB88-vdW and RPBE are single points on those structures. optB88-vdW is close kin to rev-vdW-DF2, so their agreement shows little, and RPBE has no dispersion, so it binds large fragments too weakly. A star marks what is adsorbed. Each fragment is alone in its cell on a clean face, where a film that grows is crowded and rough. Energies are electronic, with no zero-point energy unless they say so. The slab is Al72Ni54, with its lowest 72 atoms held, in a cell of 1.49 nm² by 27.5 Å, with a dipole correction. Its k-mesh is 2×2 shifted for structures and 3×3 shifted for energies, which are extrapolated from a Gaussian smearing of 0.2 eV. Each energy had a search for lower electronic states. rev-vdW-DF2's also tested for a magnet, and the other methods have spin only where it found one. Free molecules and solids were relaxed in rev-vdW-DF2 too, in cells and meshes of their own, and each method has one cutoff for them and the slab. Atoms count as bonded within 1.22 times the sum of their covalent radii plus 0.1 Å, and hollows of different stacking aren't told apart. Wavenumbers are with the slab held still, so by the reduced mass the stretch of a bond to one of its atoms is too low, by up to about half where that atom is much the lighter.", "search": "The learned potential PET-MAD relaxed 112 starts, which were made by docking it at random sites. It then tried 96 changes to the lowest. Another learned potential relaxed 144 more starts. DFT relaxed 4 of the proposed structures.", "known_errors": ["Against 9 binding energies of H, O and small molecules on Ru, Rh and Ir, derived from measurements, the mean absolute error was 0.33 eV (29% of the mean size) in rev-vdW-DF2, 0.49 (43%) in r²SCAN+rVV10, 0.33 (29%) in optB88-vdW and 0.29 (25%) in RPBE. In rev-vdW-DF2, all of them were too strong. RPBE's error is mostly that of NH₃ and two alkanes, which it binds too weakly or not at all. In rev-vdW-DF2, 7 differences between them of over 0.2 eV (0.61 on average) were 25% off, and 100% had the right sign. So rev-vdW-DF2 missed our pass mark (0.2 eV and 25%, with differences under 50% off and 85% right in sign). Trends between faces are barely tested. No measured case had a halogen, a precursor or a large ligand, or was on Mo or a compound.", "In all 26 whole reactions that were checked against tabulated enthalpies (of metal halides, carbonyls and RuO₄), all four methods put the way from the gaseous precursor to the film too far uphill, by a mean 1.6 to 1.9 eV a molecule (47% to 57% of the mean size). Their spread doesn't show this error, and how it's shared among the steps is unknown.", "A random 75 early fragments were searched again, about three times as hard and from another seed. In rev-vdW-DF2 that found a state over 0.1 eV lower (3% of a mean formation energy) in 6 of them, by at most 0.8 eV. The larger ones among them had had about 50 to 65 starts on PET-MAD, where later ones have 112."], "first_starts_that_became_something_else_on_PET-MAD": {"Al(iPr-amd)* + H*": 11}, "formation_energy_eV": {"reaction": "Al(solid) + 8 CH4(g) + 2 NH3(g) → AlH(iPr-amd)* + 10 H2(g)", "rev-vdW-DF2": 3.54, "r²SCAN+rVV10": 4.28, "optB88-vdW": 3.13, "RPBE": 7.27, "range": "4.14 eV, 91% of their mean size (1.15 eV without RPBE)", "signs": "agree"}, "in_rev-vdW-DF2": {"bonded": "Al to 3 Al; C to 1 Al; N to 1 Al (×2)", "bonds_to_the_slab_Å": {"Al1–Al(s)": [2.5, 3.12, 3.13], "C6–Al(s)": [2.06], "N7–Al(s)": [2.01], "N18–Al(s)": [2.01]}, "own_bonds_Å": {"Al1–C6": 2.5, "C2–C6": 1.52, "Al1–N7": 1.98, "C6–N7": 1.57, "N7–C8": 1.51, "C8–C10": 1.53, "C8–C14": 1.53, "Al1–N18": 1.98, "C6–N18": 1.57, "N18–C19": 1.51, "C19–C21": 1.53, "C19–C25": 1.53, "Al1–H29": 1.6}, "bader_charge_e": "not given, as its basins were doubtful", "work_function_eV": {"clean": 4.24, "with_it": 3.65}, "largest_move_of_a_slab_atom_Å": 0.19, "poses_and_their_eV_above_it_on_the_structures_mesh": [["Al to 3 Al; C to 1 Al; N to 1 Al (×2)", 0.0], ["Al to 3 Al; C to 1 Al; N to 1 Al (×2)", 0.11], ["Al to 4 Al and 1 Ni; N to 1 Al (×2); H to 1 Al", 0.72], ["Al to 4 Al and 1 Ni; N to 1 Al; H to 1 Al", 0.77]], "structure_Å": "Al1 0.00 0.00 2.29; C2 -3.56 -0.01 3.00; H3 -4.20 -0.90 2.87; H4 -4.22 0.85 2.87; H5 -3.20 -0.01 4.04; C6 -2.48 -0.01 1.93; N7 -1.52 1.23 2.02; C8 -1.65 2.16 3.20; H9 -1.80 1.53 4.09; C10 -0.35 2.94 3.39; H11 -0.42 3.58 4.28; H12 0.52 2.28 3.52; H13 -0.16 3.60 2.53; C14 -2.80 3.17 3.12; H15 -2.56 3.97 2.39; H16 -3.77 2.73 2.84; H17 -2.93 3.67 4.10; N18 -1.52 -1.24 2.02; C19 -1.64 -2.18 3.20; H20 -1.79 -1.55 4.09; C21 -0.32 -2.94 3.39; H22 -0.39 -3.58 4.28; H23 0.54 -2.27 3.53; H24 -0.12 -3.60 2.53; C25 -2.77 -3.20 3.12; H26 -2.89 -3.70 4.09; H27 -2.52 -4.00 2.39; H28 -3.74 -2.78 2.83; H29 0.48 0.00 3.82; Al(s) -1.23 1.92 0.15; Al(s) 0.97 0.00 -0.02; Al(s) -1.23 -1.93 0.15; Al(s) -3.29 -0.01 0.04"}, "run_times": ["a search for a fragment's poses with the learned potential PET-MAD (155 atoms): 1,089 s on 16 vCPUs (Intel Xeon).", "relaxations with a learned potential, and not DFT (155 atoms): 42 s on one shared H100.", "rev-vdW-DF2 relaxation of a slab, 5 runs (126 to 155 atoms): 69 to 872 s each on 16 vCPUs (AMD EPYC, Intel Xeon).", "rev-vdW-DF2 single point on a slab, with a search for lower electronic states, 3 runs (126 to 155 atoms): 41 to 797 s each on 16 vCPUs (AMD EPYC).", "r²SCAN+rVV10 single point on a slab, with a search for lower electronic states, 2 runs (126 to 155 atoms): 311 to 399 s each on 16 vCPUs (AMD EPYC, Intel Xeon).", "optB88-vdW single point on a slab, with a search for lower electronic states, 2 runs (126 to 155 atoms): 222 to 259 s each on 16 vCPUs (Intel Xeon).", "RPBE single point on a slab, with a search for lower electronic states, 2 runs (126 to 155 atoms): 154 to 196 s each on 16 vCPUs (Intel Xeon).", "rev-vdW-DF2 force constants of an adsorbate by finite differences in the DFT code, 5 runs (155 atoms): 988 to 4,965 s each on 16 vCPUs (AMD EPYC, Intel Xeon)."]}